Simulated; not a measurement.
{"formula": "UO3", "space_group": "P2_1/m", "property": "relaxed structure and ground state", "method": {"name": "BEEF-vdW", "program": "VASP 6.6.1", "in_general": "The crystal is relaxed with density functional theory in VASP, a plane-wave PAW code, using BEEF-vdW, a nonlocal van der Waals functional that was trained on molecules, solids and surfaces, with spin. DFT starts from a learned potential's guess (PET-MAD or PET-OMat) where that lies near the starting structure, and from the starting structure too where the guess goes far. A few collinear magnetic orders are tried wherever a moment survives, and the relaxation keeps the starting symmetry unless such an order lowers it. All this is at 0 K, for perfectly ordered crystals, without zero-point energy, spin–orbit coupling or a Hubbard U. VASP gives the energies, forces and stresses, and our own optimiser moves the atoms and the cell, with the stress corrected for the finite cutoff."}, "notes": ["Uranium has no stable isotope, so this crystal is radioactive."], "structure": {"cell": {"a": 4.145, "b": 14.37, "c": 10.861, "beta": 90.86}, "sites": [["U", "2a", 0, 0, 0], ["U", "2e", 0.0552, 0.25, 0.3152], ["U", "2e", 0.2308, 0.25, 0.8105], ["U", "4f", 0.4503, 0.5187, 0.6928], ["O", "2d", 0.5, 0, 0.5], ["O", "2e", 0.0462, 0.25, 0.1505], ["O", "2e", 0.0724, 0.25, 0.4791], ["O", "2e", 0.5338, 0.25, 0.9297], ["O", "2e", 0.8758, 0.25, 0.7135], ["O", "4f", 0.0051, 0.1163, 0.9301], ["O", "4f", 0.0479, 0.0443, 0.2781], ["O", "4f", 0.3984, 0.1162, 0.7146], ["O", "4f", 0.4478, 0.6596, 0.6767], ["O", "4f", 0.4608, 0.5292, 0.8912]], "relaxed_in": "BEEF-vdW", "starting_structure": "a calculated one from the Materials Project", "before_relaxation": {"space_group": "P2_1", "cell": {"a": 4.075, "b": 14.51, "c": 10.486, "beta": 97.48}, "sites": [["U", "2a", 0.0026, 0, 0.0014], ["U", "2a", 0.1602, 0.2358, 0.343], ["U", "2a", 0.2017, 0.252, 0.8015], ["U", "2a", 0.3447, 0.516, 0.6656], ["U", "2a", 0.3854, 0.9759, 0.6992], ["O", "2a", 0.0043, 0.3843, 0.9243], ["O", "2a", 0.0177, 0.1187, 0.939], ["O", "2a", 0.0927, 0.455, 0.2278], ["O", "2a", 0.0971, 0.2404, 0.1706], ["O", "2a", 0.1527, 0.0534, 0.3279], ["O", "2a", 0.1982, 0.7441, 0.2976], ["O", "2a", 0.2248, 0.2359, 0.516], ["O", "2a", 0.2964, 0.496, 0.472], ["O", "2a", 0.3094, 0.3791, 0.7009], ["O", "2a", 0.3385, 0.6628, 0.6505], ["O", "2a", 0.3519, 0.1046, 0.7177], ["O", "2a", 0.3561, 0.8448, 0.6577], ["O", "2a", 0.4229, 0.5304, 0.8604], ["O", "2a", 0.4525, 0.7546, 0.0733], ["O", "2a", 0.4613, 0.9755, 0.9102]]}}, "values": {"volume_Å3_per_atom": 16.17, "density_g_per_cm3": 7.34, "formation_energy_eV_per_atom": -2.977, "band_gap_eV": 1.42, "least_direct_gap_eV": 1.42, "magnetic_order": "none"}, "notes_on_the_results": {"notes": ["Relaxed UO₃: space group P2_1/m, 40 atoms in the primitive cell, 16.17 Å³ per atom, 7.34 g/cm³", "The crystal began in space group P2_1 with 40 atoms in the primitive cell, and ended within 0.03 Å of this higher symmetry.", "Neighbours: U1 has 6 O (2 at 1.84, 2 at 2.30 and 2 at 2.55 Å, the nearest two 180° apart) [2 more O at 3.09 Å]. U2 has 8 O (2 at 1.78 to 1.79, 4 at 2.44 to 2.46 and 2 at 2.98 Å, the nearest two 179° apart). U3 has 6 O (2 at 1.79 to 1.80 and 4 at 2.30 to 2.51 Å, the nearest two 170° apart) [1 more O at 2.89 Å]. U4 has 6 O at 1.97 to 2.16 Å [UO₆ octahedron, angles 81 to 106°]. O1 has 2 U at 2.12 Å (180° apart). O2, O3, O4 and O5 have 1 U at 1.78 to 1.80 Å. O6 and O8 have 2 U (1 at 1.84 to 1.97 and 1 at 2.30 to 2.51 Å) (156 to 157° apart). O7 has 3 U (2 at 2.13 and 1 at 2.98 Å, the nearest two 154° apart). O9 has 3 U (1 at 2.03, 1 at 2.44 and 1 at 2.46 Å). O10 has 3 U (1 at 2.16, 1 at 2.30 and 1 at 2.55 Å). The shortest U–U distance is 3.86 Å.", "DFT ends in this structure both from the starting structure and from a learned potential's guess.", "Formation energy: −2.977 eV per atom, from α-U (space group Cmcm) and O₂ molecules.", "Magnetism: no moments survive from a start with parallel spins.", "Band gap (BEEF-vdW): 1.42 eV, direct, at the zone-boundary point k = (0, 0, 0.5). Spin–orbit coupling, which is left out, may narrow this gap, as it does those of UO₃'s forms by 0.4 to 1.0 eV (Wei et al., 2025). Here k is in the reciprocal axes of the conventional cell."]}, "run_times": {"this_calculation": ["The learned potential PET-OMat, first guess at the structure, which DFT may not use (40 atoms): 12 s on 4 vCPUs (Intel Xeon).", "VASP, BEEF-vdW single point, 2 runs (40 atoms, 8 k-points, spin-polarised, light settings): 7.1 to 9.1 min each on 32 vCPUs (AMD EPYC).", "The learned potential PET-OMat, finite-difference Hessian to precondition DFT's relaxation, 5 runs (40 atoms): 18 to 24 s each on 4 vCPUs, summing to 1.8 min.", "VASP, BEEF-vdW relaxation, 5 runs (40 atoms): from 8.1 min (6 k-points, 3 steps) to 55 min (8 k-points, 14 steps) on 32 vCPUs, summing to 3.0 h.", "VASP, BEEF-vdW single point with band energies (40 atoms, 20 k-points, bands at 54 k-points): 20 min on 32 vCPUs (AMD EPYC).", "Together these used 115 vCPU-hours."]}}